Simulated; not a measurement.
{"formula": "Rb3La3PuO8", "space_group": "R-3m", "property": "relaxed structure and formation energy", "method": {"name": "r²SCAN", "program": "dft", "known_error": "On compounds of Pa to Cm in our tests, with or without rVV10, it missed over 50 measured formation enthalpies by 0.07 to 0.08 eV per atom and 147 volumes by 2.2% on average."}, "notes": ["A learned potential took the relaxation's first steps, and DFT finished it. No distortion of lower symmetry was looked for, except any that an order of spins or orbitals brings, so the crystal may be unstable against one.", "The values with spin–orbit coupling rest on a further run, with no atom moved and the spins started along c. All the others leave it out. With Pa to Cm we haven't tested the coupling's effect on the formation energy against measurement, and it can differ much between functionals and between programs.", "The hull is built from a list of measured and predicted phases of these elements, in the same method. Most of those were relaxed by a learned potential and then loosely by DFT, which in a few left the potential's cell as it was.", "In our tests the cohesive energies of Th to Cm missed by up to 1 eV per atom.", "The density takes Pu's mass number as 244.", "A label such as O1 counts that element's sites, in the structure's order.", "The formation energy is relative to bcc Rb, double hcp La, distorted δ-Pu (not its usual form, antiferromagnetic in r²SCAN, unlike the real metal) and O₂ molecules.", "Our list of phases has no other structure of this formula, so none was compared.", "A partly filled 5f shell has several states in r²SCAN, and a calculation can end in one that is up to 0.1 eV per atom above the lowest, with another gap and another ranking of the magnetic orders.", "The moments on plutonium are the spins alone, without the orbital moment, which opposes the spin and is usually as large or larger. The real moments on plutonium, and their order, may be quite different, or they may vanish.", "Plutonium has no stable isotope, so this crystal is radioactive.", "With spin–orbit coupling a gap in r²SCAN is usually too narrow, so it needn't be nearer the real one than the gap without.", "r²SCAN can choose the wrong magnetic order, or give one to a crystal that really has none."], "caution": "Some of these results are doubtful; see the notes after them.", "structure": {"cell": {"a": 7.365, "c": 19.737}, "sites": [["Rb", "9d", 0.5, 0, 0.5], ["La", "9e", 0.5, 0, 0], ["Pu", "3a", 0, 0, 0], ["O", "6c", 0, 0, 0.2739], ["O", "18h", 0.1544, 0.8456, 0.0561]], "relaxed_in": "r²SCAN", "before_relaxation": {"source": "a calculated one from the Alexandria database", "space_group": "R-3m", "cell": {"a": 7.385, "c": 19.933}, "sites": [["Rb", "9d", 0.5, 0, 0.5], ["La", "9e", 0.5, 0, 0], ["Pu", "3a", 0, 0, 0], ["O", "6c", 0, 0, 0.2748], ["O", "18h", 0.154, 0.846, 0.0557]]}}, "values": {"formation_energy_eV_per_atom": -2.954, "energy_above_hull_meV_per_atom": 24, "cohesive_energy_eV_per_atom": 5.62, "band_gap_eV": 1.27, "gap_is_direct": false, "least_direct_gap_eV": 1.35, "density_g_per_cm3": 5.62, "volume_Å3_per_atom": 20.6, "magnetic_order": "ferromagnetic", "kind_of_order_is_decided_in_this_method": false, "net_moment_μB_per_formula_unit": 4.0, "formation_energy_with_spin_orbit_eV_per_atom": -2.963, "band_gap_with_spin_orbit_eV": 1.03, "dimensions_of_bonding": 3, "is_polar": false, "nearest_neighbours_Å": {"Pu–O": 2.26, "La–O": 2.43, "Rb–O": 3.0}, "neighbours": {"Rb": "6 O at 3.00 Å", "La": "6 O (2 at 2.43 and 4 at 2.47 Å) [LaO₆ octahedron, angles 74 to 106°]", "Pu": "6 O at 2.26 Å [PuO₆ octahedron, angles 82 to 98°]", "O1": "3 La at 2.43 Å and 3 Rb at 3.00 Å", "O2": "1 Pu at 2.26 Å, 2 La at 2.47 Å and 2 Rb at 3.00 Å"}, "shortest_distances_of_other_pairs_Å": {"Rb–Rb": 3.68, "La–La": 3.68, "La–Pu": 3.68, "Rb–La": 3.92, "Rb–Pu": 3.92}, "lowest_mixture_of_other_formulas": [{"formula": "RbLaO2", "space_group": "R-3m", "share_of_atoms": 0.8, "formation_energy_eV_per_atom": -2.827, "structure_is_from": "the Materials Project"}, {"formula": "PuO2", "space_group": "Fm-3m", "share_of_atoms": 0.2, "formation_energy_eV_per_atom": -3.581, "structure_is_from": "the Materials Project"}], "energy_above_that_mixture_meV_per_atom": 24}, "notes_on_the_results": {"notes": ["Through its 6 O, La shares edges with 4 La and 2 Pu. Through its 6 O, Pu shares edges with 6 La. That count leaves out Rb.", "The magnetic order is undecided, since the lowest states are too close to rank with confidence.", "The gap depends on the order: in r²SCAN and on the same k-points, another state, with opposed spins and no net moment, has a gap that is 0.09 eV wider.", "A distortion to a lower symmetry shifts atoms by up to 0.01 Å, which is averaged out in the structure that is given. Before that averaging, Pu has 6 O (2 at 2.24 and 4 at 2.27 Å).", "The band gap is indirect, from Γ to the zone-boundary point k = (0.5, 0, 0.5). Both edges of the gap belong to the majority spin. The least direct gap within one spin lies at the zone-boundary point k = (0, 0.5, 1). r²SCAN puts the filled 5f levels of plutonium too high and the empty ones too low, so the real gap may be much wider than r²SCAN's, as it was by 1.5 to 2 eV in our tests of three dioxides. Here k is in the reciprocal axes of the conventional cell.", "A run with spin–orbit coupling can settle in several states, so it was started both afresh and from the saved density of a run without the coupling. The start from the density gives the values with the coupling, since it ended 58 meV per Pu atom below the fresh start, which had a gap of 1.34 eV. These starts can't rule out a still lower state. Each run that read the density was on the DFT code, and its time includes a repeat of the run that saved it."]}, "run_times": {"relaxation_and_ground_state": ["The learned potential PET-OMat, first guess at the structure, which DFT may not use (15 atoms): 10 s on 4 vCPUs (AMD EPYC).", "r²SCAN single point, 6 runs (spin-polarised): from 46 s (15 atoms, 3×3×3 k-mesh, light settings) to 2.1 min (15 atoms, 5×5×5 k-mesh) on 4 vCPUs (Intel Xeon), summing to 8.3 min.", "r²SCAN single point, 6 runs (spin-polarised): from 27 s to 83 s (both of those: 30 atoms, 32 k-points, light settings) on 16 vCPUs, summing to 5.7 min.", "r²SCAN relaxation, 2 runs (spin-polarised): 60 s (15 atoms, 50 k-points, 6 steps) and 2.6 min (30 atoms, 18 k-points, 7 steps) on 16 vCPUs (Intel Xeon).", "r²SCAN single point with band energies, 3 runs (15 atoms, spin-polarised): from 21 s (24 k-points, bands at 16 k-points) to 57 s (5×5×5 k-mesh, bands at 32 k-points) on 16 vCPUs, summing to 2.0 min.", "r²SCAN+SOC single point with band energies (15 atoms, 24 k-points, bands at 16 k-points): 2.4 min on 16 vCPUs (Intel Xeon).", "r²SCAN+SOC single point with band energies, 2 runs (15 atoms, 24 k-points): 5.1 min (bands at 16 k-points) and 28 min (with a search for the band edges over many further k-points) on 4 vCPUs (Intel Xeon).", "Together these used 6.5 vCPU-hours."]}}